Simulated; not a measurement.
{"step": "Hf(N(CH3)2)3(Cp)* + H* → Hf(N(CH3)2)2(Cp)* + HN(CH3)2*", "abbreviations": {"Cp": "cyclopentadienyl, C5H5"}, "face": "HfN(100)", "about": "Part of a network of reactions for the thermal atomic layer deposition of HfN on itself. The slab was cut from the crystal at rev-vdW-DF2's lattice (a = 4.529 Å), and is 6.9 Å thick, with its lowest 50% of atoms held and Hf and N outermost. In rev-vdW-DF2 it had the lowest surface energy of 6 endings with the film's own formula, of 6 low-index faces that aren't polar, each in its smallest cell. In rev-vdW-DF2's tests of this slab with Cl, CO and an adatom, a finer k-mesh than the energies' moved an energy of adsorption by up to 0.02 eV (1.1%), a wider cell (where the site was the same) by 0.01 eV (0.6%), and more held layers by 0.07 eV (3.0%), where the percentages are of those energies' mean size. Its low work function can bring the program's warning of density in the vacuum, but 7.5 Å more vacuum moved the energies of NH₃, NH₂ and Br by at most 0.001 eV (0.1% of their binding). Vibrations are taken on a rigid slab, so by the reduced mass the stretch of a bond to one of its N, other than H's, can be a quarter or more too low.", "method": "Plane-wave PAW DFT in our DFT code. rev-vdW-DF2 made the structures and vibrations, from starts that learned potentials proposed, and r²SCAN+rVV10, optB88-vdW and RPBE are single points on those structures. optB88-vdW is close kin to rev-vdW-DF2, so their agreement shows little, and RPBE has no dispersion, so it binds large fragments too weakly. A star marks what is adsorbed. Each fragment is alone in its cell on a clean face, where a film that grows is crowded and rough. Energies are electronic, with no zero-point energy unless they say so. The slab is Hf60N60, with its lowest 60 atoms held, in a cell of 1.54 nm² by 27.5 Å, with a dipole correction. Its k-mesh is 2×2 shifted for structures and 3×3 shifted for energies, which are extrapolated from a Gaussian smearing of 0.2 eV. Each energy had a search for lower electronic states. rev-vdW-DF2's also tested for a magnet, and the other methods have spin only where it found one. Wavenumbers are with the slab held still, so by the reduced mass the stretch of a bond to one of its atoms is too low, by up to about half where that atom is much the lighter. Reactants and products are each at their lowest found, and apart, from runs that aren't among those timed here. For a metal complex that any cycle doses, a whole silane, H2, O2, O3 and N2O, that is only among the forms in which it lands from the gas. Atoms count as bonded within 1.22 times the sum of their covalent radii plus 0.1 Å, and hollows of different stacking aren't told apart.", "search": "The learned potential PET-MAD began 18 scans and 40 guesses with the bonds half made, and refined the lowest, which it also tried at 24 other places. Another learned potential climbed from 32 copies of the lowest tops. DFT tried 4 of the lowest paths, and a lower one may exist. Moves between sites and conformers are taken to be faster than the step. One calculator jumped between all these structures, which is the likely cause of any warning on its trajectory's energy.", "known_errors": ["Against 15 barriers of small molecules on Ru, Rh, Ir and NiAl, derived from measurements (three are those of functionals that match molecular beams, one of them RPBE), the mean absolute error was 0.41 eV (46% of the mean size) in rev-vdW-DF2, 0.50 (55%) in r²SCAN+rVV10, 0.35 (39%) in optB88-vdW and 0.16 (18%) in RPBE. On average rev-vdW-DF2 put the 7 from the gas 0.56 eV (77%) too low, the 5 splittings on the surface 0.29 eV (31%) too low and the 3 recombinations 0.28 eV (22%) too high. In rev-vdW-DF2, 29 differences between them of over 0.2 eV (0.87 on average) were 58% off, and 86% had the right sign. So rev-vdW-DF2 missed our pass mark (0.2 eV and 25%, with differences under 50% off and 85% right in sign). RPBE met it. Trends between faces are barely tested. No measured case had a halogen, a precursor or a large ligand, or was on Mo or a silicide.", "In all 26 whole reactions that were checked against tabulated enthalpies (of metal halides, carbonyls and RuO₄), all four methods put the way from the gaseous precursor to the film too far uphill, by a mean 1.6 to 1.9 eV a molecule (47% to 57% of the mean size). Their spread doesn't show this error, and how it's shared among the steps is unknown.", "A random 162 steps were searched again on PET-MAD alone, about three times as hard and from another seed. In rev-vdW-DF2 its top was over 0.1 eV lower (about 14% of a typical barrier) in 24, and that much higher in 11. Only 10 of the lower ones were converged saddles that lead to the products, and those were at most 0.5 eV lower.", "As a test of the program alone, VASP made r²SCAN+rVV10 single points on the same structures for 1099 steps of smaller fragments without spin. Its barriers differed from our DFT code's by a mean 0.004 eV (0.6% of their mean size), and by at most 0.03."], "outcome": "On the lowest proposed path DFT couldn't converge this step's saddle, so the barrier is only an estimate, which may be too high or too low. The top is no stationary point: DFT relaxed it with its reacting coordinates held where PET-MAD's path was highest, and with springs on any other bond within the adsorbate that was about to part. Its distances from the slab were held too, as a first relaxation slid away from that point or was otherwise unsound. ", "reaction_energy_eV": {"rev-vdW-DF2": -0.53, "r²SCAN+rVV10": -0.29, "optB88-vdW": -0.37, "RPBE": -0.84, "range": "0.55 eV, 108% of their mean size (0.24 eV without RPBE)", "signs": "agree"}, "in_rev-vdW-DF2": {"apart": {"Hf(N(CH3)2)3(Cp)*": "Hf to 4 Hf and 1 N; N to 1 Hf (×3)", "H*": "H to 1 Hf", "Hf(N(CH3)2)2(Cp)*": "Hf to 4 Hf and 1 N; N to 1 Hf (×2)", "HN(CH3)2*": "N to 1 Hf"}, "at_the_top": {"bonds_to_the_slab_Å": {"Hf1–Hf(s)": [3.73], "N6–Hf(s)": [2.4], "N24–Hf(s)": [2.46]}, "own_bonds_Å": {"Hf1–N6": 2.22, "C2–N6": 1.48, "N6–C7": 1.48, "C11–N15": 1.47, "N15–C16": 1.46, "Hf1–N24": 2.18, "C20–N24": 1.47, "Hf1–C25": 2.59, "N24–C25": 1.47, "Hf1–H27": 2.18, "C25–H27": 1.15, "Hf1–C29": 2.44, "Hf1–C31": 2.44, "C29–C31": 1.43, "Hf1–C33": 2.49, "C31–C33": 1.43, "Hf1–C35": 2.48, "C33–C35": 1.41, "Hf1–C37": 2.42, "C29–C37": 1.43, "C35–C37": 1.42}, "bader_charge_e": -0.44, "bader_charges_e": {"Hf1": 1.82, "C2": 0.29, "N6": -1.2, "C7": 0.27, "C11": 0.32, "N15": -0.98, "C16": 0.33, "C20": 0.33, "N24": -1.19, "C25": 0.21, "C29": -0.17, "C31": -0.18, "C33": -0.14, "C35": -0.15, "C37": -0.18}, "work_function_eV": {"clean": 2.87, "with_it": 2.37}, "d_band_centre_of_the_bonded_atoms_when_clean_eV": 1.44, "moment_of_the_cell_μB": 0.79, "largest_move_of_a_slab_atom_Å": 0.16, "wavenumbers_cm-1": "109i 16 25 40 46 49 55 72 81 88 102 117 123 152 186 190 213 224 229 231 242 252 259 266 280 289 297 299 303 334 349 398 406 441 458 462 564 587 738 747 779 780 807 831 838 860 875 877 917 982 992 993 1010 1020 1038 1049 1051 1057 1057 1087 1094 1097 1108 1112 1113 1153 1177 1192 1226 1243 1326 1345 1349 1365 1374 1377 1381 1382 1391 1398 1402 1410 1411 1414 1419 1422 1430 1438 1442 1447 1455 1462 1525 2354 2736 2755 2823 2856 2861 2876 2904 2919 2923 2934 2955 2969 2972 2977 2979 3017 3032 3127 3132 3149 3151 3164 3257"}}, "notes": ["Whatever has over nine atoms other than H is in a wider cell than the rest. Each energy is taken against its own cell's clean slab."], "run_times": ["a search for a fragment's poses with the learned potential PET-MAD (158 atoms): 2,225 s on 16 vCPUs (AMD EPYC).", "a search for a step's saddles with the learned potential PET-MAD (159 atoms): 8,174 s on 16 vCPUs (Intel Xeon).", "rev-vdW-DF2 search for a saddle and its ends in our DFT code, with the learned potential PET-MAD choosing the steps, 2 runs (159 atoms): 28,210 to 32,899 s each on 16 vCPUs (AMD EPYC, Intel Xeon).", "rev-vdW-DF2 relaxation of a slab in our DFT code (120 atoms): 125 s on 16 vCPUs (AMD EPYC).", "a run of our DFT code that needed more memory (120 atoms): 345 s on 16 vCPUs (AMD EPYC).", "rev-vdW-DF2 single point on a slab in our DFT code, with a search for lower electronic states, 2 runs (120 to 159 atoms): 885 to 1,102 s each on 32 vCPUs (Intel Xeon).", "r²SCAN+rVV10 single point on a slab in our DFT code, with a search for lower electronic states (120 atoms): 994 s on 16 vCPUs (Intel Xeon).", "optB88-vdW single point on a slab in our DFT code, with a search for lower electronic states (120 atoms): 323 s on 16 vCPUs (Intel Xeon).", "RPBE single point on a slab in our DFT code, with a search for lower electronic states (120 atoms): 226 s on 16 vCPUs (Intel Xeon).", "rev-vdW-DF2 single point on a slab in our DFT code, with a search for lower electronic states (120 atoms): 122 s on 16 vCPUs (AMD EPYC).", "searches for saddles and their ends with a learned potential, and not DFT (159 atoms): 26 s on one shared H100.", "rev-vdW-DF2 relaxation of a held top in our DFT code, with the learned potential PET-MAD choosing the steps (159 atoms): 439 s on 16 vCPUs (AMD EPYC).", "r²SCAN+rVV10 single point on a slab in our DFT code, with a search for lower electronic states (159 atoms): 849 s on 32 vCPUs (AMD EPYC).", "optB88-vdW single point on a slab in our DFT code, with a search for lower electronic states (159 atoms): 831 s on 32 vCPUs (AMD EPYC).", "RPBE single point on a slab in our DFT code, with a search for lower electronic states (159 atoms): 555 s on 32 vCPUs (AMD EPYC).", "rev-vdW-DF2 force constants of an adsorbate by finite differences in our DFT code, 7 runs (159 atoms): 3,218 to 4,334 s each on 16 vCPUs (Intel Xeon)."]}